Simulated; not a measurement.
{"formula": "Ti3Nb2Ga2", "space_group": "R-3m", "property": "plasma frequency and Fermi velocity", "method": {"name": "r²SCAN", "program": "The DFT code and BoltzTraP2 26.3.1", "known_error": "In our tests on 28 metals, its plasma frequencies missed the measured ones by 13% in the median and were mostly too high, most of all in the magnets Fe and FeSn, at 1.7 and 2.6 times the measured."}, "notes": ["BoltzTraP2 interpolated the bands from 512 irreducible k-points. The sums over the Fermi surface are at 300 K, without spin–orbit coupling. The plasma frequency is Drude's, unscreened. All electrons are taken to have one mean free path λ, which isn't calculated. Correlations that make electrons heavier are left out."], "structure": {"cell": {"a": 4.489, "c": 19.984}, "sites": [["Ti", "3a", 0, 0, 0], ["Ti", "6c", 0, 0, 0.4213], ["Nb", "6c", 0, 0, 0.1388], ["Ga", "6c", 0, 0, 0.2759]], "relaxed_in": "r²SCAN", "starting_structure": "a calculated one from the Alexandria database"}, "values": {"plasma_frequency_eV": 2.84, "rms_fermi_velocity_1e5_m_per_s": 2.24, "resistivity_times_mean_free_path_1e-16_ohm_m2": 15.0, "lowest_plasma_frequency_eV": 2.61, "highest_plasma_frequency_eV": 3.24, "resistivity_times_mean_free_path_along_best_axis_1e-16_ohm_m2": 11.9, "resistivity_times_mean_free_path_along_worst_axis_1e-16_ohm_m2": 17.2}, "ground_state": {"method": "r²SCAN", "program": "dft", "energy_above_hull_meV_per_atom": 79, "magnetic_order": "none"}, "notes_on_the_results": {"notes": ["The plasma frequency is 2.61 eV in the ab plane and 3.24 along c, with a root mean square of 2.84. On their own k-mesh, these sums have 1.02 states per eV and atom at the Fermi level.", "The resistivity times λ is 17.2 × 10⁻¹⁶ Ω m² in the ab plane and 11.9 along c, with a harmonic mean of 15.0."]}, "run_times": {"this_property": ["r²SCAN single point with band energies, 2 runs (7 atoms, 392 k-points): 13 s (bands at 88 k-points) and 20 s (bands at 213 k-points) on 4 vCPUs (AMD EPYC).", "r²SCAN single point with band energies, 3 runs (7 atoms, 392 k-points): from 10 s (bands at 320 k-points) to 12 s (bands at 512 k-points) on 16 vCPUs (AMD EPYC), summing to 33 s.", "BoltzTraP2, band interpolation and Boltzmann transport, 3 runs (7 atoms, 5 bands): from 4 s (88 irreducible k-points) to 5 s (512 irreducible k-points) on 4 vCPUs (AMD EPYC), summing to 13 s.", "Together these used 12 vCPU-minutes."]}}